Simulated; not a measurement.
{"formula": "Ti4InGaN2", "space_group": "P-6m2", "property": "surface energy and work function", "of": {"face": "(1 0 -1 1)", "terminations": ["In, with Ti at 0.41 Å beneath it as cut", "N, with Ga at 0.24 Å beneath it as cut"]}, "method": {"name": "r²SCAN on a slab", "program": "dft", "known_error": "In our r²SCAN tests, work functions were 0.2 eV too low on average and up to 0.7 (37 faces of 16 crystals), and five elements' mean surface energies within 21% of measurement; compounds' are untested."}, "notes": ["The surface stress is rough: in our test on one face of a metal, it went from 0.8 to 1.9 N/m with the mesh and the thickness.", "The cut breaks 26.1 Ti–Ti (2.87 to 3.03 Å), 11.9 Ti–N (2.08 to 2.09 Å), 4.7 Ga–Ga (3.03 Å), 4.7 In–In (3.03 Å), 4.7 Ti–Ga (2.77 Å) and 4.7 Ti–In (2.97 Å) bonds per nm², for the two new faces together.", "The slab's two sides differ, so its energy and stress are their means, and any pair of numbers is in the order of the terminations.", "The slab is bare and stoichiometric. A learned potential (PET-OMat) chose its cut and starting positions, from which r²SCAN relaxed it, with its middle held. A reconstruction may have been missed, and no other thickness was tried."], "values": {"mean_surface_energy_J_per_m2": 1.84, "work_function_eV": [3.85, 4.27], "mean_tensile_surface_stress_averaged_over_directions_N_per_m": 1.3, "outer_atoms_move_out_from_slab_middle_A": [{"In": 0.17}, {"N": -0.25}]}, "structure": {"cell": {"a": 3.033, "c": 13.642}, "sites": [["Ti", "2g", 0, 0, 0.3426], ["Ti", "2h", "1/3", "2/3", 0.176], ["In", "1a", 0, 0, 0], ["Ga", "1d", "1/3", "2/3", 0.5], ["N", "2i", "2/3", "1/3", 0.2587]], "relaxed_in": "r²SCAN", "starting_structure": "a calculated one from the Open Quantum Materials Database", "slab": {"atoms": 32, "thickness_A": 10.3, "surface_cell": {"a": 3.03, "b": 13.97, "gamma": 83.8}}}, "ground_state": {"method": "r²SCAN", "program": "dft", "energy_above_hull_meV_per_atom": 4, "magnetic_order": "none"}, "notes_on_the_results": {"notes": ["Another cut of this face gives 1.8 J/m², as the mean of its two sides."]}, "run_times": {"this_property": ["The learned potential PET-OMat, first guess at the structure, which DFT may not use (8 atoms): 9 s on 4 vCPUs (AMD EPYC).", "The learned potential PET-OMat, screening and relaxations of candidate slabs, 3 runs (at most 112 atoms): from 72 s (1 face) to 3.6 min (13 faces) on 16 vCPUs (AMD EPYC), summing to 6.2 min.", "r²SCAN relaxation in a fixed cell (8 atoms, 144 k-points, cell with vacuum, 4 steps): 26 s on 4 vCPUs (Intel Xeon).", "r²SCAN relaxation in a fixed cell, 4 runs (cell with vacuum): from 12 s (16 atoms, 84 k-points, 4 steps) to 1.8 min (32 atoms, 36 k-points, 6 steps) on 16 vCPUs, summing to 4.9 min.", "r²SCAN single point, 4 runs (8 atoms): from 36 s (1,620 k-points) to 6.1 min (1,872 k-points) on 4 vCPUs (Intel Xeon), summing to 12 min.", "r²SCAN single point, 5 runs: from 26 s (16 atoms, 990 k-points) to 2.0 min (32 atoms, 72 k-points, cell with vacuum) on 16 vCPUs (Intel Xeon), summing to 5.7 min.", "Together these used 5.3 vCPU-hours.", "These runs were for 5 cuts of its faces together."]}}